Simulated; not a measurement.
{"formula": "RaZrN2", "space_group": "P4/nmm", "property": "relaxed structure and formation energy", "method": {"name": "r²SCAN", "program": "dft", "known_error": "On compounds other than oxides and halides in our tests, it missed measured formation enthalpies by 0.06 eV per atom and volumes by 1.6% on average."}, "notes": ["A learned potential took the relaxation's first steps, and DFT finished it. No distortion of lower symmetry was looked for, except any that an order of spins or orbitals brings, so the crystal may be unstable against one.", "The values with spin–orbit coupling rest on a further run, with no atom moved. All the others leave it out.", "The hull is built from a list of measured and predicted phases of these elements, in the same method. Most of those were relaxed by a learned potential and then loosely by DFT, which in a few left the potential's cell as it was.", "In our tests the cohesive energies of 22 transition metals missed by 0.4 eV per atom on average, and a compound carries its elements' errors in proportion.", "A label such as N1 counts that element's sites, in the structure's order.", "The formation energy is relative to bcc Ra, ω-Zr (lower in r²SCAN than its usual form) and N₂ molecules.", "Our list of phases has no other structure of this formula, so none was compared.", "Nearly all the compounds of Ra from which the hull is built are copies of like elements' compounds, so a missing competing phase is likelier than usual.", "Radium has no stable isotope, so this crystal is radioactive.", "The gap in r²SCAN is typically 20 to 30% too narrow, by our tests."], "values": {"formation_energy_eV_per_atom": -1.427, "energy_above_hull_meV_per_atom": 0, "cohesive_energy_eV_per_atom": 5.61, "band_gap_eV": 1.32, "gap_is_direct": false, "least_direct_gap_eV": 1.43, "density_g_per_cm3": 7.51, "volume_Å3_per_atom": 19.09, "magnetic_order": "none", "formation_energy_with_spin_orbit_eV_per_atom": -1.43, "band_gap_with_spin_orbit_eV": 1.28, "least_direct_gap_with_spin_orbit_eV": 1.32, "dimensions_of_bonding": 3, "is_polar": false, "nearest_neighbours_Å": {"Zr–N": 1.99, "Ra–N": 2.93}, "neighbours": {"Ra": "5 N (1 at 2.93 and 4 at 2.99 Å) [RaN₅ square pyramid; 4 more N at 3.64 Å]", "Zr": "5 N (1 at 1.99 and 4 at 2.23 Å) and 4 Zr at 3.31 Å [ZrN₅ square pyramid]", "N1": "4 Zr at 2.23 Å", "N2": "1 Zr at 1.99 Å and 5 Ra (1 at 2.93 and 4 at 2.99 Å)"}, "shortest_distances_of_other_pairs_Å": {"Ra–Zr": 3.69, "Ra–Ra": 4.0}, "lowest_mixture_of_other_formulas": [{"formula": "Ra5Zr2N6", "space_group": "P-1", "share_of_atoms": 0.65, "formation_energy_eV_per_atom": -1.014, "structure_is_by_analogy": true}, {"formula": "Zr3N4", "space_group": "Pnma", "share_of_atoms": 0.35, "formation_energy_eV_per_atom": -1.806, "structure_is_from": "the Materials Project"}], "energy_above_that_mixture_meV_per_atom": -135}, "structure": {"origin_choice": 2, "cell": {"a": 4.212, "c": 8.61}, "sites": [["Ra", "2c", 0.25, 0.25, 0.3451], ["Zr", "2c", 0.25, 0.25, 0.9161], ["N", "2a", 0.75, 0.25, 0], ["N", "2c", 0.25, 0.25, 0.6855]], "relaxed_in": "r²SCAN", "before_relaxation": {"source": "a guess, made by putting other elements into another crystal's structure, with its cell estimated from like compounds, by learned potentials and a fit to DFT's volumes", "space_group": "P4/nmm", "origin_choice": 2, "cell": {"a": 4.244, "c": 8.66}, "sites": [["Ra", "2c", 0.25, 0.25, 0.3479], ["Zr", "2c", 0.25, 0.25, 0.9165], ["N", "2a", 0.75, 0.25, 0], ["N", "2c", 0.25, 0.25, 0.6849]]}}, "notes_on_the_results": {"notes": ["Through its 5 N, Ra shares edges with 8 Ra, and corners with 4 Ra (Ra–N–Ra 170°) and 5 Zr. Through its 5 N, Zr shares edges with 4 Zr, and corners with 5 Ra and 4 Zr (Zr–N–Zr 142°).", "The relaxed crystal is itself among the listed phases, one built by analogy with a form of BaZrN₂.", "No moments survive from a start with parallel spins.", "The band gap is indirect, from A to Γ. The least direct gap lies at Z."]}, "run_times": {"relaxation_and_ground_state": ["The learned potential PET-MAD, first guess at the structure, which DFT may not use (8 atoms): 13 s on 4 vCPUs (Intel Xeon).", "r²SCAN single point, 3 runs (8 atoms): from 5 s (75 k-points) to 21 s (64 k-points, spin-polarised) on 4 vCPUs (Intel Xeon), summing to 34 s.", "r²SCAN relaxation (8 atoms, 64 k-points, 8 steps): 36 s on 4 vCPUs (Intel Xeon).", "r²SCAN single point with band energies, 6 runs (8 atoms, 64 k-points): from 5 s (bands at 6 k-points) to 13 s (bands at 63 k-points) on 4 vCPUs (Intel Xeon), summing to 42 s.", "r²SCAN+SOC single point with band energies (8 atoms, 75 k-points, bands at 11 k-points): 39 s on 4 vCPUs (Intel Xeon).", "Together these used 11 vCPU-minutes."]}}